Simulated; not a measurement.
{"formula": "NiAsTe4", "space_group": "P2/m", "property": "electric field gradients and quadrupole couplings", "method": {"name": "r²SCAN+rVV10", "program": "our DFT code", "known_error": "In our tests on 74 crystals, 83 quadrupole couplings of various elements lay typically 10% from the measured ones, and within 25% four times in five, though small ones can be far off."}, "notes": ["The gradients are for atoms at rest. Vzz is the tensor's principal value of largest size. A coupling is the size of eQVzz/h, for the isotope's tabulated quadrupole moment Q (Stone, IAEA, INDC(NDS)-0833, 2021). A site's number counts its element's sites in the structure's order.", "Spin–orbit coupling is left out, which can move the gradients at and beside Te. In our tests it moved some heavy elements' by next to nothing, and Bi's in Bi₂Se₃ by over half.", "The gradient at Ni is less sure than the known error says. In our repeats of gradients over 0.3 × 10²¹ V/m² that passed our other checks, our DFT code's and VASP's sizes differed by over a quarter at 17 of 48 sites of Ni and 12 of 44 of Ir, against 4% of all others."], "caution": "Some of these results are doubtful; see the notes after them.", "values": {"sites": {"Ni": {"Vzz_1e21_V_per_m2": -1.07, "asymmetry": 0.85, "isotope": "61Ni", "quadrupole_coupling_size_MHz": 4.2, "highest_NQR_line_MHz": 2.34}, "As": {"Vzz_1e21_V_per_m2": 4.11, "asymmetry": 0.09, "Vzz_axis": "at 76° to its shortest bond (to Te)", "isotope": "75As", "quadrupole_coupling_size_MHz": 30.9, "highest_NQR_line_MHz": 15.5}, "Te1": {"Vzz_1e21_V_per_m2": 9.42, "asymmetry": 0.31}, "Te2": {"Vzz_1e21_V_per_m2": 8.7, "asymmetry": 0.05}}}, "structure": {"cell": {"a": 6.521, "b": 3.838, "c": 6.615, "beta": 109.41}, "sites": [["Ni", "1a", 0, 0, 0], ["As", "1f", 0, 0.5, 0.5], ["Te", "2m", 0.2637, 0, 0.7797], ["Te", "2n", 0.2388, 0.5, 0.2178]], "relaxed_in": "r²SCAN+rVV10", "starting_structure": "a calculated one from the Alexandria database"}, "ground_state": {"method": "r²SCAN+rVV10", "program": "our DFT code", "energy_above_hull_meV_per_atom": 100, "magnetic_order": "none"}, "notes_on_the_results": {"notes": ["By Löwdin's projections, As's p orbital along the axis of Vzz holds 1.02 electrons, and the two across it 1.06 each on average. These counts move charge from anions to cations, so they compare only between sites with like neighbours, and to about 0.03 electron. In our tests an imbalance of under 0.2 electron followed the gradient poorly.", "At Ni, Te1 and Te2, a coarser mesh of k-points may change the gradient by up to a quarter, or by 0.04 × 10²¹ V/m² where it is small.", "Where the asymmetry is near 1, Vzz's sign and axis say little."]}, "run_times": {"this_property": ["Our DFT code, r²SCAN+rVV10 single point with electric field gradients, 2 runs (6 atoms): 16 s (1,170 k-points) and 31 s (2,618 k-points) on 16 vCPUs (AMD EPYC).", "Our DFT code, r²SCAN+rVV10 single point (6 atoms, 588 k-points): 14 s on 16 vCPUs (AMD EPYC).", "Together these used 16 vCPU-minutes."]}}